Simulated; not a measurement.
{"formula": "La2TmInO6", "space_group": "P2_1/c", "property": "effective masses", "method": {"name": "r²SCAN without spin–orbit coupling or phonons, as the bare bands' conductivity masses, averaged over each edge's carriers at 300 K", "program": "Our DFT code and BoltzTraP2 26.3.1", "known_error": "We have no test with 4f electrons in the core, and in our tests against HSE06 with spin–orbit coupling, r²SCAN's mean masses were 8% off for the electrons of 12 semiconductors and 13% off for the holes of nine, which were mostly too light."}, "notes": ["A carrier's mass is the harmonic mean over directions.", "The distance to the next band is the least at one k-point, among the states within 0.1 eV of the edge.", "Spin–orbit coupling on its heavy atoms can change the masses markedly.", "Real 4f levels, which are left out, can lie within the gap, and then take the place of a band edge.", "Coordinates of k are in the reciprocal axes of the conventional cell.", "The remaining notes are on the crystal's structure and ground state.", "Tm is calculated as trivalent, with its 4f electrons held in the core, so their moment and levels are left out. Its PAW file is pslibrary's, regenerated with an added f projector that was set by agreement with VASP.", "Tm's empty 4f level may really lie below the conduction band, and narrow the gap.", "The gap in r²SCAN is usually too narrow, unless a real 4f level lies inside it."], "structure": {"cell": {"a": 5.779, "b": 5.98, "c": 10.111, "beta": 124.54}, "sites": [["La", "4e", 0.266, 0.0509, 0.7508], ["Tm", "2a", 0, 0, 0], ["In", "2d", 0.5, 0, 0.5], ["O", "4e", 0.1344, 0.0477, 0.2515], ["O", "4e", 0.2609, 0.6973, 0.0626], ["O", "4e", 0.3676, 0.1986, 0.0612]], "relaxed_in": "r²SCAN", "starting_structure": "a calculated one from the Alexandria database"}, "values": {"electron_mass_mₑ": 0.6, "electron_masses_by_direction_mₑ": {"along b": 0.58, "at 9° from the normal to the bc plane": 0.61, "at 9° from c": 0.63}, "electron_density_of_states_mass_mₑ": 0.58, "effective_density_of_conduction_states_at_300_K_per_cm3": 1.1e+19, "conduction_bottom_at": "Γ", "distance_to_the_next_conduction_band_eV": 0.33, "hole_mass_mₑ": 1.6, "hole_masses_by_direction_mₑ": {"at 7° from a": 1.5, "along b": 1.5, "at 7° from the normal to the ab plane": 1.8}, "hole_density_of_states_mass_mₑ": 1.5, "effective_density_of_valence_states_at_300_K_per_cm3": 4.8e+19, "valence_top_at": "zone-boundary point k = (0.5, 0, 0)", "distance_to_the_next_valence_band_eV": 0.0}, "ground_state": {"method": "r²SCAN", "program": "our DFT code", "energy_above_hull_meV_per_atom": 0, "magnetic_order_without_4f_moments": "none"}, "run_times": {"this_property": ["Our DFT code, r²SCAN single point with band energies, 5 runs (20 atoms, 36 k-points): from 8 s (bands at 63 k-points) to 19 s (bands at 320 k-points) on 16 vCPUs (AMD EPYC), summing to 69 s.", "BoltzTraP2, band interpolation and Boltzmann transport (20 atoms, 9 bands, 575 irreducible k-points): 10 s on 4 vCPUs (AMD EPYC).", "Together these used 19 vCPU-minutes."]}}